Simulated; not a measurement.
{"formula": "KNbS2", "space_group": "P6_3/mmc", "property": "point defect", "of": {"defect": "F on S's site"}, "method": {"name": "r²SCAN supercell at one k-point, searched from several starting structures in PBEsol, corrected for its size, and set against HSE06's band edges", "program": "VASP 6.6.1, with our DFT code for the band edges and the permittivity, and pydefect 0.10.1 for the correction"}, "notes": ["Charges from +1 to −3 were calculated, in a supercell of 72 atoms whose images lie 10.4 Å apart. There, at one mean-value k-point, away from Γ, VASP relaxed 21 defect structures with PBEsol, and then, with r²SCAN, the best at each charge that the defect held. A relaxation stops, often at its first step in the second functional, once it is predicted to gain under 4 meV more in the first or 8 meV in the second, and that gain is counted. One that runs out of steps may have up to 50 meV left. The size correction (after Kumagai and Oba) uses a static permittivity of 7.4 to 13.8 by axis.", "F₂ is taken as no richer than at 1000 K and 1 bar, and all else is at 0 K."], "caution": "Some of these results are doubtful; see the notes after them.", "values": {"host_band_gap_eV": 1.29, "stable_charges": [1, 0, -1], "transition_levels": [{"charges": "+1/0", "above_valence_band_eV": 0.43, "below_conduction_band_eV": 0.86}, {"charges": "0/-1", "above_valence_band_eV": 0.91, "below_conduction_band_eV": 0.38}], "formation_energy_with_fermi_level_at_valence_band_top_eV": {"+1": 2.02, "0": 2.45, "-1": 3.36, "-2": 4.7, "-3": 6.52}, "formation_energy_with_fermi_level_in_mid_gap_eV": 2.45, "growth_for_these_energies": {"favours_the_defect": "most", "chemical_potentials_from_elements_at_0_K_eV": {"F": -5.17, "S": -2.42}, "in_equilibrium_with": ["solid K₂S from the Materials Project", "solid KNb₆S₈ from the Materials Project", "solid KF from the Materials Project"]}, "unpaired_electrons": {"+1": 0, "0": 1, "-1": null}, "capture_of_a_carrier": {"charge_before": 1, "captures": "electron", "zero_phonon_line_eV": 0.86, "relaxation_energy_eV": 0.46, "mean_phonon_energy_meV": 18, "huang_rhys_factor": 25.8, "classical_barrier_to_nonradiative_capture_eV": 0.08, "emission_peak_if_radiative_eV": 0.4, "emission_width_at_300_K_eV": 0.37}}, "structure": {"cell": {"a": 3.463, "c": 15.542}, "sites": [["K", "2a", 0, 0, 0], ["Nb", "2b", 0, 0, 0.25], ["S", "4f", "1/3", "2/3", 0.1512]], "relaxed_in": "r²SCAN", "starting_structure": "a calculated one from the Materials Project"}, "ground_state": {"method": "r²SCAN", "program": "our DFT code", "energy_above_hull_meV_per_atom": 0, "magnetic_order": "none"}, "notes_on_the_results": {"notes": ["Aligned by the mean electrostatic potential, HSE06's valence-band top lies 0.22 eV below r²SCAN's, and its conduction-band bottom 0.08 eV above r²SCAN's, whose gap is 0.98 eV with the supercell's settings. Unless it is said below, a deep level stays put while those edges move, so its depth changes by that edge's shift.", "At a charge of +1, it has 3 Nb at 2.40 Å and 1 S at 2.85 Å, where S had 3 Nb at 2.52 Å and 1 S at 3.07 Å. At a charge of 0, with one unpaired electron and 72% of the atoms' spin on one Nb, it has 2 Nb at 2.35 to 2.48 Å, 1 K at 2.76 Å and 1 S at 3.13 Å, where S had 3 Nb at 2.52 Å and 1 S at 3.07 Å (of which 1 Nb is now 3.11 Å away), and lies 0.5 Å off the site. At a charge of −1, it has 3 K at 2.34 Å, where S had 3 Nb at 2.52 Å and 1 S at 3.07 Å (of which 3 Nb are now 3.51 to 3.54 Å away and 1 S is now 4.44 Å away), and lies 1.3 Å off the site.", "At a charge of +1 the defect can capture an electron from the conduction-band bottom, which frees 0.86 eV. The atoms then move, by 4.0 amu^½ Å in mass-weighted distance, and give 0.46 eV to phonons, so the emission peaks at 0.40 eV. By the forces that set off that motion, the phonons' mean energy is 18 meV, and so the Huang–Rhys factor is 26. That makes the band 0.21 eV wide at half its height in the cold, and 0.37 eV at 300 K. The two states' parabolas cross 0.08 eV up, which is the classical barrier to capture without light. Any error in HSE06's gap passes into these energies. Stiff modes rule the phonons' mean energy, so the Huang–Rhys factor is a lower bound. In our tests in GaN, this method's emission peaks were 0.15 to 0.9 eV too low.", "The spin isn't settled, since with two unpaired electrons the charge of −1 lies only about 0.05 eV higher than with none.", "At a charge of −3, where it isn't stable, the last carriers may be the band's own, which only so small a cell holds near the defect. Each charge's spin was chosen at a k-point that splits degenerate levels, and in PBEsol unless another came close there, so a higher one may be the true one. Only the nearest neighbours are listed, so longer bonds may be left out.", "Another form of this crystal is 5 meV per atom lower, so this one may be unstable to a distortion that this supercell can't hold.", "The remaining notes are on the crystal's structure and ground state.", "At its size, the gap in r²SCAN is typically 20 to 40% too narrow, by our tests, and can be under half the real one."], "on_the_method": {"known_error": "Twenty donors' levels were 0.15 eV from measured ones on average, but the seven deeper than 0.1 eV were 0.4 off and the worst 1.4; formation energies were 0.5 eV off for Schottky and Frenkel pairs, nearly all in halides, and a like calculation of neutral oxygen vacancies was 0.8 eV off."}}, "run_times": {"this_property": ["Our DFT code, r²SCAN single point (8 atoms, 98 k-points): 5 s on 4 vCPUs (Intel Xeon).", "Our DFT code, HSE06 single point with band energies (8 atoms, 128 k-points, bands at 5 k-points): 59 s on 16 vCPUs (Intel Xeon).", "Our DFT code, r²SCAN single point with band energies (8 atoms, 162 k-points, bands at 4 k-points): 7 s on 4 vCPUs (Intel Xeon).", "Our DFT code, r²SCAN DFPT Γ-point phonons, permittivity and Born charges with their ground state (8 atoms, 162 k-points, further k-points of its own for the field's response): 16 s on 16 vCPUs (AMD EPYC).", "pydefect, finite-size charge corrections, 24 runs: 2 to 3 s each on 4 vCPUs (AMD EPYC), summing to 66 s.", "Its runs, timed or not, include those on the perfect crystal, and any on an element, but not those behind its hull of competing phases."]}}